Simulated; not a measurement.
{"formula": "MgPt", "space_group": "Pm-3m", "property": "orbital make-up of the electronic states", "method": {"name": "r²SCAN, with Löwdin's projections of the states", "program": "our DFT code", "known_error": "In our tests on 61 crystals, our DFT code and VASP agreed within 0.05 eV on a centre and 1 point on a share nine times in ten, but another choice of orbitals often changes a share by 10 to 60% of itself, and typically moves a centre by 0.1 eV, or by 0.3 for an early metal's d and 0.7 for a metal's p."}, "notes": ["Our DFT code projects the states on free atoms' orbitals, made orthogonal by Löwdin's method, and our own script averages over energy, so counts and shares are approximate.", "A shell's centre is the mean energy of the middle 80% of its filled states, over all its element's atoms, and its marks are the means around their 10% and 90% points. Its count includes its share of the bonds, so a formally empty shell has one too.", "Energies are from the Fermi level, and states are counted down to −12 eV. A shell may have gaps between its marks, so its centre is a mean and needn't be a level. Weight in a distant band can pull a mark far out, and the centre too.", "Densities of states are of both spins, and are converged to about 5%, except beside narrow peaks and in dips. Those at the Fermi level are averaged over about 0.1 eV, so beside a steep edge they take in its tail.", "These states are calculated without spin–orbit coupling, which would split Pt 5d."], "caution": "Some of these results are doubtful; see the notes after them.", "structure": {"cell": {"a": 3.137}, "sites": [["Mg", "1a", 0, 0, 0], ["Pt", "1b", 0.5, 0.5, 0.5]], "relaxed_in": "r²SCAN", "starting_structure": "a calculated one from the Open Quantum Materials Database"}, "values": {"filled_shells": {"Pt 5d": {"electrons_per_atom": 9.4, "centre_eV": -3.45, "lower_mark_eV": -5.0, "upper_mark_eV": -2.0}}, "states_at_the_fermi_level_per_eV_per_atom": 0.45, "mean_states_per_eV_per_atom_in_ranges_from_the_fermi_level": {"−1.5 to 0 eV": 0.26, "−0.3 to 0 eV": 0.33, "0 to 0.3 eV": 0.38, "0 to 1.5 eV": 0.3}, "shares_at_the_fermi_level_percent": {"Pt 5d": 47, "the rest": 53}, "states_at_the_fermi_level_per_eV_per_atom_of_its_element": {"Pt 5d": 0.43}}, "ground_state": {"method": "r²SCAN", "program": "our DFT code", "energy_above_hull_meV_per_atom": 31, "magnetic_order": "none"}, "notes_on_the_results": {"notes": ["Within 1.5 eV of the Fermi level the density of states, per eV and atom and averaged over about 0.1 eV, is highest (0.46) at −0.05 eV. Within 1.5 eV of the Fermi level it is lowest (0.13) at −0.40 eV.", "The rest of the states lies in shells that aren't named, such as most elements' outer s, or in no orbital, as between the atoms. At the Fermi level it is so large that the named shells are a poor description. Most metals' empty p shells aren't projected on, so their neighbours' counts and shares take in part of that weight.", "The remaining notes are on the crystal's structure and ground state.", "The crystal lies 31 meV per atom above another structure of this formula, one built by analogy with a form of PtZn, in space group P4/mmm."]}, "run_times": {"this_property": ["Our DFT code, r²SCAN single point with density of states (2 atoms, 11×11×11 k-mesh, 21×21×21 k-mesh for the density of states): 6 s on 4 vCPUs (Intel Xeon)."]}}